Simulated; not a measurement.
{"formula": "Ba4Pd3In", "space_group": "Pmm2", "property": "Bader charges", "method": {"name": "r²SCAN, with Bader's analysis of the density", "program": "our DFT code", "known_error": "In our tests on over 100 crystals, our DFT code's and VASP's mean charges of an element differed by 0.01 e in the median, and by about 0.3 e at most, in perchlorates, where our DFT code's match a calculation with all the electrons."}, "notes": ["Sites are numbered by element in the order of the structure's list, and are given only where an element's atoms differ by 0.05 e or more.", "A Bader charge is not an oxidation state: in a salt it's usually smaller, and in an alloy it also counts how the atoms share the space.", "Our own script averages the atoms' charges, and gives any maximum of the density on a bond between two like atoms of a non-metal or metalloid to those atoms.", "Electrons between the atoms, as in an electride, count as an atom's unless the density has a maximum there."], "structure": {"cell": {"a": 4.56, "b": 4.94, "c": 11.883}, "sites": [["Ba", "1a", 0, 0, 0], ["Ba", "1b", 0, 0.5, 0.3066], ["Ba", "1c", 0.5, 0, 0.5125], ["Ba", "1d", 0.5, 0.5, 0.7703], ["Pd", "1a", 0, 0, 0.7049], ["Pd", "1b", 0, 0.5, 0.5776], ["Pd", "1c", 0.5, 0, 0.2015], ["In", "1d", 0.5, 0.5, 0.0938]], "relaxed_in": "r²SCAN", "starting_structure": "a calculated one from the Alexandria database"}, "values": {"mean_charges_e": {"Ba": 1.13, "Pd": -1.24, "In": -0.8}, "charges_of_unlike_sites_e": {"Pd1": -1.21, "Pd2": -1.23, "Pd3": -1.27}, "mean_basin_volumes_Å3": {"Ba": 31.4, "Pd": 34.6, "In": 38.2}}, "ground_state": {"method": "r²SCAN", "program": "our DFT code", "energy_above_hull_meV_per_atom": 52, "magnetic_order": "none"}, "run_times": {"this_property": ["Our DFT code, r²SCAN single point with Bader charges (8 atoms, 336 k-points): 57 s on 4 vCPUs (AMD EPYC)."]}}